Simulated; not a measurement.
{"formula": "GaSb", "space_group": "F-43m", "property": "a dopant's or impurity's charge states, levels and formation energy", "of": {"defect": "interstitial C"}, "series": ["Guests between the atoms in GaSb (F-43m)", "C between the atoms in different crystals"], "results": {"r²SCAN+rVV10": {"method": {"name": "r²SCAN+rVV10 supercell at one k-point, searched from several starting structures in PBEsol, corrected for its size, and set against HSE06's band edges, with the energies of the states that are stable or nearly so from a larger supercell of 128 atoms at four k-points", "program": "VASP 6.6.1 for the supercells and the alignment of the band edges, and our DFT code for the host's permittivities, gap in HSE06 and competing phases, with our own scripts for the search, the relaxations and the size correction", "known_error": "As it's run here, against 10 measured levels of interstitials (all in Si or Ge), this method was 0.08 eV off on average, or 7% of the gap (18% at worst), where guessing mid-gap is 27% off. Any that it didn't find in the gap (2) count as at its edge. That passed our mark. The tests of the method as it's run here weren't blind: the calculation, and our rules for which values count, were refined after results on those cases had been seen, though nothing was fitted to them. Formation energies were checked only for 8 interstitial 3d metals in Si, and were 0.43 eV (16%) from measured ones on average, and mostly too low.", "formation_energies": "They are VASP's, all shifted by under 0.01 eV, which is our DFT code's difference from it on single points at a charge of 0, each with its own elements. That is because VASP's PAW files here are lighter."}, "values": {"host_band_gap_in_HSE06_eV": 0.88, "stable_charges": [1, 0, -1], "transition_levels": [{"charges": "+1/0", "above_valence_band_eV": 0.15, "below_conduction_band_eV": 0.73}, {"charges": "0/-1", "above_valence_band_eV": 0.65, "below_conduction_band_eV": 0.23}], "formation_energy_with_fermi_level_at_valence_band_top_eV": {"+1": 4.37, "0": 4.52, "-1": 5.17, "-2": 6.41}, "formation_energy_with_fermi_level_in_mid_gap_eV": 4.52, "growth_for_these_energies": {"favours_the_defect": "most", "chemical_potentials_from_elements_at_0_K_eV": {"C": 0.0}, "in_equilibrium_with": ["elemental C"]}, "unpaired_electrons": {"+1": 1, "0": 0, "-1": 1}, "capture_of_a_carrier": {"check_of_the_relaxation_energy": {"method": "r²SCAN+rVV10 in VASP, on its own structures, corrected for each cell's size", "in_the_first_supercell_at_one_k_point_eV": 0.74, "in_128_atoms_with_four_k_points_eV": 0.54, "note": "If the defect's level is nearly degenerate, those four can hide a real Jahn–Teller distortion, and that cell's value may itself be too low."}, "doubt": "In r²SCAN+rVV10 a larger supercell with four k-points makes the relaxation energy 27% lower. If the defect's level is nearly degenerate, those four can hide a real Jahn–Teller distortion, and that cell's value may itself be too low. Neither cell's value is known to be right. This capture's own is the first cell's, so it and the distance, Huang–Rhys factor, barrier and emission that go with it can't be trusted. The zero-phonon line doesn't depend on it.", "charge_before": -1, "captures": "hole", "zero_phonon_line_eV": 0.65, "relaxation_energy_eV": 0.74, "mean_phonon_energy_meV": null, "huang_rhys_factor": null, "classical_barrier_to_nonradiative_capture_eV": null, "emission_peak_if_radiative_eV": null, "emission_width_at_300_K_eV": null}}, "bader_charges": {"method": "Bader's partition of r²SCAN+rVV10's density in our DFT code, on VASP's structures and spins, in units of e. They are usually much smaller than formal charges.", "by_the_cell's_charge": {"+1": {"guest": -1.25, "nearest_neighbours": [{"element": "Ga", "count": 1, "mean_charge": 0.63, "in_the_perfect_crystal": 0.37}, {"element": "Sb", "count": 2, "mean_charge": 0.22, "in_the_perfect_crystal": -0.37}]}, "0": {"guest": -1.36, "nearest_neighbours": [{"element": "Ga", "count": 2, "mean_charge": 0.64, "in_the_perfect_crystal": 0.37}, {"element": "Sb", "count": 2, "mean_charge": 0.08, "in_the_perfect_crystal": -0.37}]}, "−1": {"guest": -1.37, "nearest_neighbours": [{"element": "Ga", "count": 2, "mean_charge": 0.61, "in_the_perfect_crystal": 0.37}, {"element": "Sb", "count": 2, "mean_charge": 0.05, "in_the_perfect_crystal": -0.37}]}}}, "second_code": {"method": "Our DFT code repeated the stable states in r²SCAN+rVV10 as single points on VASP's structures and spins, with its own PAW files and its own energies of the elements. It then searched each for a lower electronic state, with the spin free and the atoms held. The structures, the band edges, any change in a larger supercell and any hydrogen-like estimate are taken from the first calculation, so those aren't checked.", "levels_above_valence_band": {"(+1/0)": {"VASP_eV": 0.15, "dft_eV": 0.16, "difference_as_percent_of_the_gap": 1.4}, "(0/−1)": {"VASP_eV": 0.65, "dft_eV": 0.68, "difference_as_percent_of_the_gap": 3.1}}, "formation_energy_from_the_elements_in_mid_gap": {"VASP_eV": 4.52, "dft_eV": 4.52, "difference_as_percent": 0.0}, "search_by_charge": {"+1": "It found no state more than 0.05 eV lower.", "0": "It found no state more than 0.05 eV lower.", "−1": "It found no state more than 0.05 eV lower."}}, "g0w0": {"method": "Our DFT code ran G₀W₀ from r²SCAN, without spin–orbit coupling, on the host's own cell, with a k-mesh of 4×4×4, and on the defect's closed shells, with the supercell's 54 sites and one k-point. A closed shell's quasiparticle gives the level with the atoms held, and our own code corrects that for the cell's size, taking its charge as a point. VASP's energy of the relaxation that follows is added where an electron leaves, and subtracted where one arrives. A level that takes several electrons at once is the mean of its steps. These levels weren't converged in the cell's size or checked against measurements, and a d or f level can depend strongly on the functional from which G₀W₀ starts.", "host's_gap_eV": 0.86, "levels": {"(0/−1)": {"r²SCAN+rVV10's_level_as_percent_of_HSE06's_gap": 74, "G₀W₀'s_level_above_its_valence_band_eV": 0.76, "as_percent_of_its_gap": 89, "steps": [{"from_charge": 0, "to_charge": -1, "G₀W₀'s_level_with_the_atoms_held_eV": 1.39, "doubt": "Relaxed from its copy nearest the initial structure, the final state lies 1.00 eV lower in this supercell, so the relaxation energy is unsure by at least that difference.", "change_in_a_larger_supercell_eV": -0.76}]}}}}, "HSE06": {"method": {"name": "HSE06 supercell at one k-point, with the atoms relaxed from where r²SCAN+rVV10 left them after a search in PBEsol, and corrected for its size, with r²SCAN+rVV10's changes of energy in a larger supercell of 128 atoms at four k-points", "program": "Our DFT code, after the semilocal runs in VASP 6.6.1, with our own scripts for the search, the relaxations and the size correction", "known_error": "As it's run here, against 9 measured levels of interstitials (all in Si or Ge), this method was 0.13 eV off on average, or 12% of the gap (28% at worst), where guessing mid-gap is 26% off. Any that it didn't find in the gap (2) count as at its edge. That missed our pass mark, since it lacked over a fifth of the levels. It gave no value for 1 more. The tests of the method as it's run here weren't blind: the calculation, and our rules for which values count, were refined after results on those cases had been seen, though nothing was fitted to them."}, "values": {"host_band_gap_eV": 0.88, "stable_charges": [1, 0, -1], "transition_levels": [{"charges": "+1/0", "below_conduction_band_eV": 0.74}, {"charges": "0/-1", "above_valence_band_eV": 0.76, "below_conduction_band_eV": 0.12}]}}, "DD-RSH-CAM": {"method": {"name": "DD-RSH-CAM supercell at one k-point, with the atoms relaxed from where r²SCAN+rVV10 left them after a search in PBEsol, and corrected for its size, with r²SCAN+rVV10's changes of energy in a larger supercell of 128 atoms at four k-points", "program": "Our DFT code, after the semilocal runs in VASP 6.6.1, with our own scripts for the search, the relaxations and the size correction", "known_error": "As it's run here, against 9 measured levels of interstitials (all in Si or Ge), this method was 0.23 eV off on average, or 20% of the gap (54% at worst), and mostly too high, where guessing mid-gap is 26% off. Any that it didn't find in the gap (2) count as at its edge. That missed our pass mark, since it lacked over a fifth of the levels. It gave no value for 1 more. The tests of the method as it's run here weren't blind: the calculation, and our rules for which values count, were refined after results on those cases had been seen, though nothing was fitted to them."}, "values": {"host_band_gap_eV": 1.01, "stable_charges": [1, 0, -1], "transition_levels": [{"charges": "+1/0", "above_valence_band_eV": 0.03, "below_conduction_band_eV": 0.98}, {"charges": "0/-1", "above_valence_band_eV": 0.69, "below_conduction_band_eV": 0.33}], "capture_of_a_carrier": {"check_of_the_relaxation_energy": {"method": "r²SCAN+rVV10 in VASP, on its own structures, corrected for each cell's size", "in_the_first_supercell_at_one_k_point_eV": 0.74, "in_128_atoms_with_four_k_points_eV": 0.54, "note": "If the defect's level is nearly degenerate, those four can hide a real Jahn–Teller distortion, and that cell's value may itself be too low."}, "doubt": "In r²SCAN+rVV10 a larger supercell with four k-points makes the relaxation energy 27% lower. If the defect's level is nearly degenerate, those four can hide a real Jahn–Teller distortion, and that cell's value may itself be too low. Neither cell's value is known to be right. This capture's own is the first cell's, so it and the distance, Huang–Rhys factor, barrier and emission that go with it can't be trusted. The zero-phonon line doesn't depend on it.", "charge_before": -1, "captures": "hole", "zero_phonon_line_eV": 0.69, "relaxation_energy_eV": 0.81, "mean_phonon_energy_meV": null, "huang_rhys_factor": null, "classical_barrier_to_nonradiative_capture_eV": null, "emission_peak_if_radiative_eV": null, "emission_width_at_300_K_eV": null}}}}, "formation_energy_from_the_elements_in_mid_gap": {"about": "The guest comes from its element at 0 K, and any atom that it replaces returns to its own, so no compound limits their chemical potentials. The Fermi level is in the middle of HSE06's gap, and each method has its own lowest charge there. The elements have r²SCAN's structures and magnetic orders in each method, but for weak moments and moves worth under 0.05 eV, and any change that r²SCAN found in a larger supercell is added in each. Unless it's noted otherwise, the r²SCAN and rev-vdW-DF2 values are VASP's, shifted by our DFT code's difference from it on single points in r²SCAN. The HSE06 value comes from the same code and supercells as its levels, with no dispersion forces. The rev-vdW-DF2 value comes from single points in VASP on r²SCAN's structures and spins, at each charge within 0.5 eV of the lowest in r²SCAN. HSE06's and rev-vdW-DF2's formation energies haven't been checked against measurements.", "r²SCAN+rVV10": {"program": "VASP, shifted towards our DFT code", "charge": 0, "energy_eV": 4.52}, "HSE06": {"program": "our DFT code", "charge": 0, "energy_eV": 4.77, "by_charge_with_fermi_level_at_valence_band_top_eV": {"+1": 4.63, "0": 4.77, "−1": 5.53}}, "rev-vdW-DF2": {"program": "VASP, shifted towards our DFT code", "charge": 0, "energy_eV": 4.22}, "agreement": {"on_the_sign": "they agree", "spread_eV": 0.55, "spread_as_percent_of_the_mean_size": 12}}, "explaining_quantities": {"about": "These are for the first supercell, and the charges that came out stable, except those whose energy is only an estimate. Each functional relaxes from the last one's structure, and stops once it's predicted to gain under 8 meV more (16 in r²SCAN, after its first step), so distances may be a few hundredths of an Å off its own minimum, or still the last one's. One k-point can split bonds that should be equal, by as much as 6% for a soft centre in a narrow gap, and so a splitting of that size doesn't show a real distortion. A guest's move off its site may be false too. Orbitals are Kohn–Sham ones at the supercell's one k-point, which misses the band edges, and count from that functional's own valence-band top with no correction for the cell's charge, so they aren't transition levels. The nearest atoms needn't all be bonded.", "host_band_edges_on_r²SCAN+rVV10's_structure_with_the_mean_potentials_aligned": {"r²SCAN+rVV10": {"valence_band_top_eV": 0.0, "conduction_band_bottom_eV": 0.5}, "HSE06": {"valence_band_top_eV": -0.2, "conduction_band_bottom_eV": 0.67}}, "host_static_permittivity_in_r²SCAN_principal_values": [16.3, 16.3, 16.3], "r²SCAN+rVV10": {"moments_and_shares": "within VASP's atomic spheres", "by_charge": {"+1": {"nearest_atoms_Å": {"Ga": [1.92, 3.69], "Sb": [2.11, 2.12]}, "largest_move_of_a_host_atom_Å": 0.8, "the_cell's_moment_μB": 1, "moment_on_the_guest_μB": 0.4, "highest_filled_orbital": {"eV": -0.29, "percent_on_the_guest": 1}, "lowest_empty_orbital": {"eV": 0.73, "percent_on_the_guest": 5}}, "0": {"nearest_atoms_Å": {"Ga": [1.96, 2.09], "Sb": [2.2, 2.21]}, "largest_move_of_a_host_atom_Å": 1.56, "the_cell's_moment_μB": 0, "highest_filled_orbital": {"eV": -0.12, "percent_on_the_guest": 0}, "lowest_empty_orbital": {"eV": 0.96, "percent_on_the_guest": 4}}, "-1": {"nearest_atoms_Å": {"Ga": [1.98, 2.05], "Sb": [2.17, 2.29]}, "largest_move_of_a_host_atom_Å": 1.05, "the_cell's_moment_μB": 1, "moment_on_the_guest_μB": 0.1, "highest_filled_orbital": {"eV": 0.51, "percent_on_the_guest": 11}, "lowest_empty_orbital": {"eV": 0.82, "percent_on_the_guest": 10}}}}, "HSE06": {"moments_and_shares": "Hirshfeld's and Voronoi's, in our DFT code", "by_charge": {"+1": {"nearest_atoms_Å": {"Ga": [1.91, 3.7], "Sb": [2.1, 2.11]}, "largest_move_of_a_host_atom_Å": 0.81, "the_cell's_moment_μB": 1, "moment_on_the_guest_μB": 0.59, "highest_filled_orbital": {"eV": -0.35, "percent_on_the_guest": 1}, "lowest_empty_orbital": {"eV": 1.08, "percent_on_the_guest": 39}}, "0": {"nearest_atoms_Å": {"Ga": [1.95, 2.09], "Sb": [2.19, 2.21]}, "largest_move_of_a_host_atom_Å": 1.56, "the_cell's_moment_μB": 0, "highest_filled_orbital": {"eV": -0.18, "percent_on_the_guest": 1}, "lowest_empty_orbital": {"eV": 1.36, "percent_on_the_guest": 4}}, "-1": {"nearest_atoms_Å": {"Ga": [1.97, 2.04], "Sb": [2.16, 2.3]}, "largest_move_of_a_host_atom_Å": 1.05, "the_cell's_moment_μB": 1, "highest_filled_orbital": {"eV": 0.59, "percent_on_the_guest": 10}, "lowest_empty_orbital": {"eV": 1.15, "percent_on_the_guest": 9}}}}, "DD-RSH-CAM": {"moments_and_shares": "Hirshfeld's and Voronoi's, in our DFT code", "by_charge": {"+1": {"nearest_atoms_Å": {"Ga": [1.91, 3.71], "Sb": [2.1, 2.11]}, "largest_move_of_a_host_atom_Å": 0.81, "the_cell's_moment_μB": 1, "moment_on_the_guest_μB": 0.6, "highest_filled_orbital": {"eV": -0.32, "percent_on_the_guest": 1}, "lowest_empty_orbital": {"eV": 1.06, "percent_on_the_guest": 32}}, "0": {"nearest_atoms_Å": {"Ga": [1.95, 2.09], "Sb": [2.19, 2.2]}, "largest_move_of_a_host_atom_Å": 1.55, "the_cell's_moment_μB": 0, "highest_filled_orbital": {"eV": -0.15, "percent_on_the_guest": 1}, "lowest_empty_orbital": {"eV": 1.32, "percent_on_the_guest": 4}}, "-1": {"nearest_atoms_Å": {"Ga": [1.97, 2.04], "Sb": [2.16, 2.29]}, "largest_move_of_a_host_atom_Å": 1.07, "the_cell's_moment_μB": 1, "moment_on_the_guest_μB": 0.14, "highest_filled_orbital": {"eV": 0.58, "percent_on_the_guest": 10}, "lowest_empty_orbital": {"eV": 1.13, "percent_on_the_guest": 9}}}}}, "structure": {"host": {"relaxed_in": "r²SCAN+rVV10", "relaxed_by": "our DFT code", "cell": {"a": 6.105}, "sites": [["Ga", "4a", 0, 0, 0], ["Sb", "4c", 0.25, 0.25, 0.25]], "starting_structure": "a calculated one from the Materials Project"}, "defect_in_r²SCAN+rVV10": {"supercell_vectors_Å": [[9.157, 0.0, -9.157], [0.0, 9.157, -9.157], [9.157, 9.157, 0.0]], "the_16_nearest_atoms_from_the_guest_by_charge_Å": {"+1": [["Ga", 0.02, 1.92, -0.02], ["Sb", -1.4, -0.72, 1.4], ["Sb", 1.41, -0.72, -1.41], ["Ga", -3.08, -2.04, -0.12], ["Ga", 0.12, -2.05, 3.08], ["Ga", -0.09, -2.04, -3.1], ["Ga", 3.1, -2.06, 0.09], ["Sb", 1.69, 2.91, 1.63], ["Sb", -1.63, 2.91, -1.7], ["Sb", -1.57, -3.6, -1.59], ["Sb", 1.59, -3.6, 1.57], ["Ga", 2.91, 1.08, -2.9], ["Ga", -2.91, 1.06, 2.93], ["Ga", 3.07, 1.12, 3.02], ["Ga", -3.03, 1.12, -3.07], ["Sb", 1.55, -0.4, 4.55]], "0": [["Ga", -0.52, -1.81, 0.54], ["Ga", 1.44, -0.45, -1.44], ["Sb", -1.85, 0.82, -0.85], ["Sb", 0.88, 0.79, 1.87], ["Sb", 1.06, -3.06, -1.02], ["Ga", -0.58, 2.34, -2.57], ["Ga", 2.61, 2.31, 0.58], ["Sb", 0.9, 0.57, -3.85], ["Sb", 1.0, 3.76, -0.97], ["Sb", 3.87, 0.54, -0.91], ["Sb", -2.2, -2.61, 2.23], ["Ga", -3.55, 2.1, 0.72], ["Ga", -0.68, 2.09, 3.57], ["Ga", -3.44, -0.88, -2.35], ["Ga", 2.38, -0.9, 3.47], ["Sb", -2.11, 3.76, 2.14]], "-1": [["Ga", -0.31, 1.08, 1.63], ["Ga", -0.36, -1.92, -0.61], ["Sb", 2.11, -0.53, -0.1], ["Sb", -1.16, 0.26, -1.95], ["Sb", -1.59, 3.16, 0.69], ["Ga", -3.11, 1.64, -0.83], ["Ga", 3.32, 1.57, -0.98], ["Sb", -1.5, -0.16, 3.62], ["Sb", -1.69, -3.43, 0.92], ["Ga", 3.09, -1.52, 2.14], ["Ga", 0.2, 1.51, -3.83], ["Sb", 1.43, -3.14, -2.29], ["Sb", 1.67, 3.11, -2.36], ["Ga", -3.18, -1.71, 2.29], ["Sb", 1.36, 2.68, 3.42], ["Sb", -4.5, -0.05, 0.68]]}}}, "notes": {"on all the methods": ["Charges from +4 to −2 were calculated, in a supercell of 54 atoms whose images lie 12.9 Å apart. There, at one mean-value k-point, away from Γ, VASP relaxed 103 defect structures with PBEsol, and then, with r²SCAN+rVV10, the best at each charge that the defect held. A relaxation stops, often at its first step in the second functional, once it is predicted to gain under 4 meV more in the first or 8 meV in the second (16 after its first step), and that gain is counted. One that runs out of steps may have up to 50 meV left. The size correction (after Kumagai and Oba) uses a static permittivity of 16.3. Across a direct gap of only 0.53 eV that permittivity may be too large, and so the correction too small. Of the structures in PBEsol, 48 began from random places, at charges of +2, +1, 0 and −2, and six of these came to no usable end. Where PBEsol left other forms near the best there, the lowest few were relaxed in r²SCAN+rVV10 too. Last, seven in PBEsol began from the best structure of a nearby charge. That stage, with its finds carried to nearby charges, lowered the first supercell's own state by 0.21 eV at +1. Since the first supercell's size can decide between close structures, three more of them, at charges of 0 and −1, were relaxed in r²SCAN+rVV10 in a larger one too. Of those, one gave no usable energy. No clearly lower state came of that.", "Only its likeliest places and some random ones were calculated, so a lower one may have been missed.", "A guest that takes a host atom's site, and leaves that atom between the others, can count as this defect too, but the search often misses such forms. The values aren't compared with those of the two as separate defects, which may cost less.", "Only the nearest neighbours are listed, so longer bonds may be left out.", "Every value leaves out spin–orbit coupling, which in r²SCAN+rVV10 narrows the host's gap by 0.22 eV (42%).", "The host was relaxed with its symmetry kept. On a coarser k-mesh that both codes took, VASP's gap with the supercell's PAW files differs from our DFT code's in HSE06 by +0.007 eV (+0.8%), and in DD-RSH-CAM by +0.060 eV (+5.9%). The conduction-band bottom is set by our DFT code's gap, so depths below it from VASP's cells would change by as much against VASP's own.", "DD-RSH-CAM's share of exact exchange comes from the electronic permittivity in r²SCAN, and wasn't made self-consistent. Fitted to the screening in the random-phase approximation on r²SCAN's bands, its inverse range is 1.16 Å⁻¹.", "The search can still miss a lower structure. In 91 settled defects of a random sample, twelve further random starting structures at each charge that they held lowered the least energy at some Fermi level by over 0.1 eV in 11, in r²SCAN's first supercell. The median of those falls was 0.4 eV (17% of the gap), and the largest 1.9 eV. Counting unstable charges too, 27 of 424 states fell by over 0.1 eV. This record's values include no such further random structures.", "At a charge of +1, the stage with random starts replaced the search's earlier state, for a gain of under 0.5 eV. That earlier state didn't go on to any larger supercell or hybrid, where it could be the lower. ", "To scale any error here, 0.1 eV is 11% of this crystal's gap in HSE06. The tests and other runs of ours that the methods' notes cite mostly used earlier builds of the programs."], "on r²SCAN+rVV10": ["Aligned by the mean electrostatic potential, HSE06's valence-band top lies 0.20 eV below r²SCAN+rVV10's, and its conduction-band bottom 0.18 eV above r²SCAN+rVV10's, whose gap is 0.50 eV with the supercell's settings. Unless it is said below, a deep level stays put while those edges move, so its depth changes by that edge's shift.", "With r²SCAN+rVV10, VASP also relaxed the states that are stable or nearly so in a larger supercell, of 128 atoms whose images lie 17.3 Å apart, and corrected them likewise. That changed their energies by +0.13 eV at +1, −0.11 eV at 0, −0.86 eV at −1 and +0.47 eV at −2. In that cell they and the perfect crystal were last relaxed with four k-points in place of one, which by itself changed their energies by up to 0.19 eV. The results include those changes, while the structures and the relaxation that follows a capture are the first cell's. Any other charge takes the change of the nearest one that was repeated. Counting from the valence-band top, the first cell alone gave (+1/0) at 0.38 eV; (0/−2) at 0.65 eV. A still larger cell might move (+1/0), (0/−1) and the formation energy by up to as much again, either way.", "At a charge of +1, with one unpaired electron and 67% of the atoms' spin on one C, it has 1 Ga at 1.92 Å and 2 Sb at 2.12 Å, and one Ga atom has moved 0.8 Å away from it. At a charge of 0, it has 2 Ga at 1.96 to 2.09 Å and 2 Sb at 2.20 Å, and one Ga atom has moved 1.6 Å towards it. At a charge of −1, with one unpaired electron and 50% of the atoms' spin on one C, two Ga and one Sb, it has 2 Ga at 1.98 to 2.05 Å and 2 Sb at 2.17 to 2.29 Å, and one Sb atom has moved 1.1 Å off its site.", "At a charge of −2 it or the atoms near it can rearrange, but the best such structure that was found misses being stable by 0.36 eV where it comes nearest: it has 3 Ga at 1.97 to 2.07 Å and 1 Sb at 2.10 Å, and 2 Ga atoms have moved 1.3 to 1.4 Å towards it.", "At a charge of −1 the defect can capture a hole from the valence-band top, which frees 0.65 eV. The atoms then move, by 23.9 amu^½ Å in mass-weighted distance, and give 0.74 eV to phonons. Any error in HSE06's gap passes into these energies. So this capture's relaxation may include a step from one well to another, which one pair of parabolas doesn't describe, and no phonon energy, Huang–Rhys factor, barrier or width is given. The two charges' structures weren't found in matching places and orientations, and copies that are alike in the crystal can differ in energy in this supercell at its one k-point. So the final state was relaxed again from its copy nearest the initial structure, and ended 0.09 eV lower. The forces lead towards that copy, so the relaxation and distance above are to it. In our tests of an earlier version of this method in GaN, emission peaks were 0.15 to 0.9 eV too low, or 4 to 26% of its gap. In r²SCAN+rVV10 a larger supercell with four k-points makes the relaxation energy 27% lower. If the defect's level is nearly degenerate, those four can hide a real Jahn–Teller distortion, and that cell's value may itself be too low. Neither cell's value is known to be right. This capture's own is the first cell's, so it and the distance, Huang–Rhys factor, barrier and emission that go with it can't be trusted. The zero-phonon line doesn't depend on it.", "These numbers aren't settled, and are only for information. With the Fermi level at the valence-band top, the formation energy came out at 4.90 eV at a charge of +2.", "The level (+1/0) lies inside r²SCAN's own valence band, and would leave the gap if it moved with that edge to HSE06's.", "The chemical potentials rest on energies at 0 K in r²SCAN+rVV10, by our DFT code, of the elements, the host and any competing phases, each relaxed within its symmetry and searched for lower magnetic states in small cells. Those phases were picked from lists of known and predicted crystals by earlier calculations and learned potentials' estimates, so one may have been missed. Unmeasured cells that seem to be only the host with a little of the guest weren't counted.", "At a charge of −1 the larger supercell changed the energy by far more than is usual, so the two cells may have relaxed to different structures, and the energies and levels there are less sure. The capture's numbers may then be far off, since its energy includes that change, and its relaxation is the first cell's."], "on HSE06": ["Our DFT code then relaxed the perfect cell and five of the defect's structures in HSE06, on the same lattice but without dispersion forces. The perfect cell's atoms hardly moved. The valence-band top is the perfect cell's highest level, moved by HSE06's step from its k-point to the true top, and the gap of 0.9 eV is HSE06's by our DFT code.", "At each structure's end our DFT code searched for a lower electronic state, with the net spin free. The atoms were held in that search, so it can miss a state that is lower only once they have moved. For the states that count it found none more than 0.03 eV lower.", "With r²SCAN+rVV10, VASP also relaxed the states that are stable or nearly so in a larger supercell, of 128 atoms whose images lie 17.3 Å apart, and corrected them likewise. That changed their energies by +0.13 eV at +1, −0.11 eV at 0, −0.86 eV at −1 and +0.47 eV at −2. In that cell they and the perfect crystal were last relaxed with four k-points in place of one, which by itself changed their energies by up to 0.19 eV. HSE06 wasn't run in that cell, and its energies at those charges are given the same changes. A still larger cell might move a level by up to as much again, either way. Any other charge takes the change of the nearest one that was repeated.", "As the Fermi level rises through the gap, the defect's charge goes from +1 to 0, then −1. (+1/0) lies 0.13 eV above the valence-band top and 0.74 eV below the conduction-band bottom. (0/−1) lies 0.76 eV above the valence-band top and 0.12 eV below the conduction-band bottom.", "Counting from the valence-band top, the study from r²SCAN+rVV10's energies, in the same gap, has (+1/0) at 0.15 eV; (0/−1) at 0.65 eV.", "At a charge of +1, with one unpaired electron and 60% of the atoms' spin on one C, it has 1 Ga at 1.91 Å and 2 Sb at 2.11 Å, and one Ga atom has moved 0.8 Å away from it. At a charge of 0, it has 2 Ga at 1.95 to 2.09 Å and 2 Sb at 2.20 Å, and one Ga atom has moved 1.6 Å towards it. At a charge of −1, with one unpaired electron and 63% of the atoms' spin on one C, three Ga and three Sb, it has 2 Ga at 1.97 to 2.04 Å and 2 Sb at 2.16 to 2.30 Å, and one Sb atom has moved 1.1 Å off its site.", "At a charge of −2 it can rearrange, but the best such structure that was found misses being stable by 0.31 eV where it comes nearest: it has 3 Ga at 1.97 to 2.07 Å and 1 Sb at 2.09 Å, and 2 Ga atoms have moved 1.3 to 1.4 Å towards it.", "The defect's own relaxation in HSE06 gained 0.03 eV at +2, 0.01 eV at +1, 0.01 eV at 0, 0.02 eV at −1 and 0.02 eV at −2.", "At a charge of −1 the larger supercell changed the energy by far more than is usual, so the two cells may have relaxed to different structures, and the energies and levels there are less sure."], "on DD-RSH-CAM": ["Our DFT code then relaxed the perfect cell and five of the defect's structures in DD-RSH-CAM, on the same lattice but without dispersion forces. The perfect cell's atoms hardly moved. The valence-band top is the perfect cell's highest level, moved by DD-RSH-CAM's step from its k-point to the true top, and the gap of 1.0 eV is DD-RSH-CAM's by our DFT code. DD-RSH-CAM's share of exact exchange falls from 100% at short range to 7% at long range, which is the inverse of the crystal's electronic permittivity, and is half way between at 0.4 Å.", "At each structure's end our DFT code searched for a lower electronic state, with the net spin free. The atoms were held in that search, so it can miss a state that is lower only once they have moved. At a charge of +2 it found a state 0.03 eV lower, with a net moment of 0.0 μB, which isn't counted, since a carrier is in a band or a wide orbital there, which gains too much by exchange with itself in so small a cell.", "With r²SCAN+rVV10, VASP also relaxed the states that are stable or nearly so in a larger supercell, of 128 atoms whose images lie 17.3 Å apart, and corrected them likewise. That changed their energies by +0.13 eV at +1, −0.11 eV at 0, −0.86 eV at −1 and +0.47 eV at −2. In that cell they and the perfect crystal were last relaxed with four k-points in place of one, which by itself changed their energies by up to 0.19 eV. DD-RSH-CAM wasn't run in that cell, and its energies at those charges are given the same changes. A still larger cell might move a level by up to as much again, either way. Any other charge takes the change of the nearest one that was repeated.", "As the Fermi level rises through the gap, the defect's charge goes from +1 to 0, then −1. (+1/0) lies 0.03 eV above the valence-band top and 0.98 eV below the conduction-band bottom. (0/−1) lies 0.69 eV above the valence-band top and 0.33 eV below the conduction-band bottom.", "Counting from the valence-band top, the study from r²SCAN+rVV10's energies, in HSE06's gap of 0.9 eV, has (+1/0) at 0.15 eV; (0/−1) at 0.65 eV. That puts (+1/0) 0.73 eV and (0/−1) 0.23 eV below HSE06's conduction-band bottom.", "At a charge of +1, with one unpaired electron and 60% of the atoms' spin on one C, it has 1 Ga at 1.91 Å and 2 Sb at 2.10 Å, and one Ga atom has moved 0.8 Å away from it. At a charge of 0, it has 2 Ga at 1.95 to 2.09 Å and 2 Sb at 2.19 Å, and one Ga atom has moved 1.5 Å towards it. At a charge of −1, with one unpaired electron and 62% of the atoms' spin on one C, three Ga and three Sb, it has 2 Ga at 1.97 to 2.04 Å and 2 Sb at 2.16 to 2.29 Å, and one Sb atom has moved 1.1 Å off its site.", "At a charge of −2 it can rearrange, but the best such structure that was found misses being stable by 0.17 eV where it comes nearest: it has 3 Ga at 1.97 to 2.07 Å and 1 Sb at 2.09 Å, and 2 Ga atoms have moved 1.3 to 1.4 Å towards it.", "The defect's own relaxation in DD-RSH-CAM gained 0.02 eV at +2, 0.02 eV at +1, 0.03 eV at 0, 0.02 eV at −1 and 0.03 eV at −2.", "At a charge of −1 the defect can capture a hole from the valence-band top, which frees 0.69 eV. The atoms then move, by 24.5 amu^½ Å in mass-weighted distance, and give 0.81 eV to phonons. Any error in DD-RSH-CAM's gap passes into these energies. So this capture's relaxation may include a step from one well to another, which one pair of parabolas doesn't describe, and no phonon energy, Huang–Rhys factor, barrier or width is given. The two charges' structures weren't found in matching places and orientations, and copies that are alike in the crystal can differ in energy in this supercell at its one k-point. So the final state was relaxed again from its copy nearest the initial structure, and ended 0.13 eV lower. The forces lead towards that copy, so the relaxation and distance above are to it. This hybrid's light, as it's calculated here, wasn't checked against measurement. In r²SCAN+rVV10 a larger supercell with four k-points makes the relaxation energy 27% lower. If the defect's level is nearly degenerate, those four can hide a real Jahn–Teller distortion, and that cell's value may itself be too low. Neither cell's value is known to be right. This capture's own is the first cell's, so it and the distance, Huang–Rhys factor, barrier and emission that go with it can't be trusted. The zero-phonon line doesn't depend on it.", "The level (+1/0) lies so near the valence-band top that the charge +1 may not be stable.", "At a charge of −1 the larger supercell changed the energy by far more than is usual, so the two cells may have relaxed to different structures, and the energies and levels there are less sure. The capture's numbers may then be far off, since its energy includes that change, and its relaxation is the first cell's."]}, "run_times": ["HSE06 single point, with a search for lower states, in our DFT code (54 atoms): 16 s on one H200.", "HSE06 relaxation, with a search for lower states, in our DFT code (54 atoms): 11 s on one H200.", "HSE06 band edges of the host in our DFT code (2 atoms): 6 s on 16 vCPUs (AMD EPYC).", "HSE06 relaxation, with a search for lower states, in our DFT code, 5 runs (55 atoms): 458 to 2,107 s each on 8 vCPUs (AMD EPYC, Intel Xeon).", "DD-RSH-CAM single point, with a search for lower states, in our DFT code (54 atoms): 22 s on one H100.", "DD-RSH-CAM relaxation, with a search for lower states, in our DFT code (54 atoms): 16 s on one H200.", "DD-RSH-CAM band edges of the host in our DFT code (2 atoms): 7 s on 16 vCPUs (AMD EPYC).", "DD-RSH-CAM relaxation, with a search for lower states, in our DFT code, 6 runs (55 atoms): 929 to 1,726 s each on 8 vCPUs (AMD EPYC, Intel Xeon).", "DD-RSH-CAM single point, with a search for lower states, in our DFT code (55 atoms): 252 s on 8 vCPUs (AMD EPYC).", "HSE06 single point of a reference in our DFT code (4 atoms): 16 s on 8 vCPUs (AMD EPYC).", "r²SCAN+rVV10 single point, with a search for lower states, in our DFT code, 4 runs (54 to 55 atoms): 64 to 280 s each on 8 vCPUs (AMD EPYC, Intel Xeon).", "r²SCAN+rVV10 single point of a reference in our DFT code (4 atoms): 4 s on 8 vCPUs (AMD EPYC).", "G₀W₀ of the host in our DFT code (2 atoms): 27 s on 16 vCPUs (AMD EPYC).", "G₀W₀ of a doped supercell in our DFT code (55 atoms): 88 s on 16 vCPUs (AMD EPYC)."]}